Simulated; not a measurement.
{"formula": "Ba3MnNb2O9", "space_group": "P-3m1", "property": "surface energy and band edges", "of": {"face": "(0 0 0 1)", "termination": "half a plane of Mn, with Ba at 1.19 Å beneath it as cut"}, "method": {"name": "r²SCAN+U (U = 1.7 eV on Mn) on a slab", "program": "dft", "known_error": "Magnets with a gap are untested, and on ten faces of other crystals ionisation energies were on average 0.8 eV too low in r²SCAN and 0.4 eV off in HSE06, and up to 1.7 and 1.1 too low. No slab in those tests had a U."}, "notes": ["The slab was started in the crystal's magnetic order, and no other was tried at the face.", "The band edges are the crystal's own, and leave out the face's states in the gap.", "The moments are sizes, for each element's outermost atoms, however deep those lie. Each is within a sphere whose radius is about 0.4 of its atom's shortest bond, so a change in that bond at the face changes the value by that alone.", "The cut leaves half of one plane on each side, and a face that ends in a whole plane can have very different values.", "The cut breaks 20.4 Ba–O (2.95 Å) and 10.2 Mn–O (2.18 Å) bonds per nm², for the two new faces together.", "With a U, the d or f electrons at a face may have several states, and no other was sought.", "The slab is bare and stoichiometric. A learned potential (PET-OMat) chose its cut and starting positions, from which r²SCAN+U relaxed it, with its middle held. A reconstruction may have been missed.", "The remaining notes are on the crystal's structure and ground state.", "In our tests on oxides of divalent Mn or Ni, the gap in r²SCAN with a U was mostly too narrow, by up to 1.8 eV.", "r²SCAN+U can choose the wrong magnetic order, or give one to a crystal that really has none."], "structure": {"cell": {"a": 5.831, "c": 7.169}, "sites": [["Ba", "1a", 0, 0, 0], ["Ba", "2d", "1/3", "2/3", 0.3339], ["Mn", "1b", 0, 0, 0.5], ["Nb", "2d", "1/3", "2/3", 0.8252], ["O", "3e", 0.5, 0, 0], ["O", "6i", 0.1739, 0.8261, 0.6791]], "relaxed_in": "r²SCAN+U (U = 1.7 eV on Mn)", "starting_structure": "a measured one from the Crystallography Open Database", "slab": {"atoms": 90, "thickness_A": 21.5, "surface_cell": {"a": 5.83, "b": 10.1, "gamma": 90.0}}}, "values": {"surface_energy_J_per_m2": 1.06, "ionisation_energy_eV": 3.11, "electron_affinity_eV": 1.08, "gap_at_face_eV": 1.25, "empty_surface_states_below_conduction_bottom_eV": 0.78, "tensile_surface_stress_averaged_over_directions_N_per_m": -0.6, "outer_atoms_move_out_from_slab_middle_A": {"Mn": -0.43}, "moment_within_spheres_of_topmost_atoms_μB": {"Mn": 3.72}, "their_moment_within_spheres_in_the_crystal_μB": {"Mn": 4.23}}, "ground_state": {"method": "r²SCAN+U", "program": "dft", "energy_above_hull_meV_per_atom": 0, "magnetic_order": "antiferromagnetic"}, "notes_on_the_results": {"notes": ["A calculation of the band edges in HSE06 failed."]}, "run_times": {"this_property": ["The learned potential PET-OMat, first guess at the structure, which DFT may not use (30 atoms): 8 s on 4 vCPUs (AMD EPYC).", "The learned potential PET-OMat, screening and relaxations of candidate slabs, 4 runs: from 86 s (at most 96 atoms, 1 face) to 7.3 min (at most 200 atoms, 4 faces) on 16 vCPUs (AMD EPYC), summing to 16 min.", "r²SCAN+U relaxation in a fixed cell, 6 runs (spin-polarised, cell with vacuum): from 92 s (60 atoms, 6 k-points, 7 steps) to 7.2 min (150 atoms, 4 k-points, 10 steps) on 16 vCPUs (AMD EPYC), summing to 20 min.", "r²SCAN+U single point, 14 runs (spin-polarised): from 19 s (30 atoms, 40 k-points) to 11 min (150 atoms, 6 k-points, cell with vacuum) on 16 vCPUs (AMD EPYC), summing to 33 min.", "r²SCAN+U single point (150 atoms, 30 k-points, spin-polarised, cell with vacuum): 28 min on 32 vCPUs (Intel Xeon).", "r²SCAN+U single point with band energies, 4 runs (spin-polarised): from 13 s (30 atoms, 18 k-points, bands at 1 k-point) to 22 min (150 atoms, 6 k-points, bands at 14 k-points, cell with vacuum) on 16 vCPUs (AMD EPYC), summing to 36 min.", "HSE06 single point with band energies (30 atoms, 18 k-points, bands at 7 k-points, spin-polarised): 94 s on 16 vCPUs (AMD EPYC).", "HSE06 single point (60 atoms, 3 k-points, spin-polarised, cell with vacuum): 31 min on 16 vCPUs (AMD EPYC).", "HSE06 single point (90 atoms, 4 k-points, spin-polarised, cell with vacuum): 6.1 h on 32 vCPUs (Intel Xeon).", "HSE06 single point, unfinished (60 atoms, 6 k-points, spin-polarised, cell with vacuum): 10 h on 16 vCPUs (AMD EPYC).", "Together these used 406 vCPU-hours.", "These runs were for 3 cuts of its faces together."]}}